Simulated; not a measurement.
{"formula": "HoTiSi", "space_group": "P4/nmm", "property": "shifts of the vibrations at Γ with pressure", "method": {"name": "harmonic modes at Γ, from force constants by displacements in r²SCAN, in cells with 2% less and more volume, with the shape and atoms relaxed, in the same magnetic order", "program": "Our DFT code, with our own scripts for the modes and their slopes", "known_error": "In our only test on a metal, Sb, the slope was nearly twice the measured one, while in 14 insulators without moments, half of 62 measured slopes, all under 10 cm⁻¹ per GPa, were met within 0.4."}, "notes": ["A Grüneisen parameter is −d ln ν/d ln V, and a slope is that times the frequency over the bulk modulus, both at zero pressure and 0 K.", "In our tests, two codes' Grüneisen parameters differed by up to 0.15 for lines above 170 cm⁻¹, and mostly by up to 0.4 for those from 90 to 150, and none under 90 was compared. For a line near 90 cm⁻¹ that pressure softens fast, they were −5.9 and −4.4.", "In our tests on 20 non-magnetic metals in r²SCAN, 1.5 times the k-points along each axis changed the highest line's Grüneisen parameter by 3% or less in 18, and by 10 and 14% in the other two.", "The k-points can move a metal's low modes far: in our tests a denser mesh raised one by half in one metal, and made a large imaginary one real in another.", "Our tests of these vibrations against measurement had no crystal with a partly filled 4f shell in the core.", "The remaining notes are on the crystal's structure and ground state.", "Ho is calculated as trivalent, with its 4f electrons held in the core, so their moment and levels are left out. Its PAW file is pslibrary's, regenerated with an added f projector that was set by agreement with VASP.", "r²SCAN can give a metal moments that are too large, or that the real one lacks, and can choose the wrong order."], "caution": "Some of these results are doubtful; see the notes after them.", "structure": {"origin_choice": 2, "cell": {"a": 4.002, "c": 7.605}, "sites": [["Ho", "2c", 0.25, 0.25, 0.3483], ["Ti", "2a", 0.75, 0.25, 0], ["Si", "2c", 0.25, 0.25, 0.7608]], "relaxed_in": "r²SCAN", "starting_structure": "a calculated one from the Materials Project"}, "values": {"highest_mode_slope_cm-1_per_GPa": 4.3, "highest_mode_gruneisen_parameter": 1.32, "least_gruneisen_parameter_of_modes_from_50_cm-1": 0.09, "modes": [{"frequency_cm-1": 98, "symmetry": "Eg", "allowed_in": "Raman", "gruneisen_parameter": 1.0, "slope_cm-1_per_GPa": 1.1, "kinetic_energy_and_motion": "Ho 95%"}, {"frequency_cm-1": 110, "symmetry": "A1g", "allowed_in": "Raman", "gruneisen_parameter": 1.7, "slope_cm-1_per_GPa": 1.9, "kinetic_energy_and_motion": "Ho 100%"}, {"frequency_cm-1": 151, "symmetry": "Eu", "allowed_in": "infrared", "gruneisen_parameter": 1.3, "slope_cm-1_per_GPa": 2.0, "kinetic_energy_and_motion": "Ti 64%, Ho 29%"}, {"frequency_cm-1": 173, "symmetry": "A2u", "allowed_in": "infrared", "gruneisen_parameter": 1.48, "slope_cm-1_per_GPa": 2.6, "kinetic_energy_and_motion": "Ti 46%, Ho 31%, Si 22%"}, {"frequency_cm-1": 233, "symmetry": "B1g", "allowed_in": "Raman", "gruneisen_parameter": 0.09, "slope_cm-1_per_GPa": 0.2, "kinetic_energy_and_motion": "Ti 100%; stretches Ti–Si"}, {"frequency_cm-1": 234, "symmetry": "Eg", "allowed_in": "Raman", "gruneisen_parameter": 1.25, "slope_cm-1_per_GPa": 3.0, "kinetic_energy_and_motion": "Ti 52%, Si 44%"}, {"frequency_cm-1": 276, "symmetry": "A1g", "allowed_in": "Raman", "gruneisen_parameter": 1.68, "slope_cm-1_per_GPa": 4.8, "kinetic_energy_and_motion": "Si 100%; stretches Ti–Si"}, {"frequency_cm-1": 291, "symmetry": "Eg", "allowed_in": "Raman", "gruneisen_parameter": 1.31, "slope_cm-1_per_GPa": 3.9, "kinetic_energy_and_motion": "Si 51%, Ti 48%; stretches Ti–Si"}, {"frequency_cm-1": 295, "symmetry": "Eu", "allowed_in": "infrared", "gruneisen_parameter": 1.19, "slope_cm-1_per_GPa": 3.6, "kinetic_energy_and_motion": "Si 81%, Ti 16%; stretches Ti–Si"}, {"frequency_cm-1": 320, "symmetry": "A2u", "allowed_in": "infrared", "gruneisen_parameter": 1.32, "slope_cm-1_per_GPa": 4.3, "kinetic_energy_and_motion": "Si 66%, Ti 34%; stretches Ti–Si"}], "bulk_modulus_GPa": 97, "percent_change_of_axes_for_1_percent_of_volume": {"a": 0.33, "c": 0.34}}, "ground_state": {"method": "r²SCAN", "program": "our DFT code", "energy_above_hull_meV_per_atom": 0, "magnetic_order_without_4f_moments": "ferromagnetic"}, "notes_on_the_results": {"notes": ["If it's really a metal, free electrons largely hide the infrared lines.", "A separate calculation of its harmonic spectrum, by frozen waves, found no imaginary mode at its own wavevectors."]}, "run_times": {"this_property": ["Our DFT code, r²SCAN relaxation in a fixed cell, 5 runs (6 atoms, 720 k-points, spin-polarised): from 16 s (3 steps) to 28 s (4 steps) on 16 vCPUs (AMD EPYC), summing to 1.7 min.", "Our DFT code, r²SCAN finite-difference Γ-point phonons with their ground state, 3 runs (6 atoms, 720 k-points, spin-polarised): 2.1 to 4.8 min each on 16 vCPUs (Intel Xeon), summing to 11 min.", "Together these used 3.3 vCPU-hours."]}}